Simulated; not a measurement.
{"film": "amorphous SrTiO₃", "guest": "Cr", "method": "Plane-wave PAW DFT in our DFT code, at Γ, in fixed periodic cells with one added atom of the guest. Many starts were proposed by a learned potential, and r²SCAN found every structure here, with a cutoff of 330 eV, coarse grids and a held total spin. Energies are single points at those structures, with a free spin and the program's search for lower electronic states, in r²SCAN, r²SCAN+rVV10 and PBEsol at 570 eV, and in HSE06 and DD-PBE0 at 510 eV. (The cutoffs are smooth, and the program's warnings quote their upper ends, 10% higher.) Another method may prefer another site, spin or path than r²SCAN's. DD-PBE0 is PBE0 with 1/ε∞ of exact exchange, here 0.26. A full shell with a wide gap was tested for a magnetic state only in r²SCAN. There is no spin–orbit coupling, and no thermal or zero-point term. A cell's highest filled and lowest empty Kohn–Sham levels are given where they lie at the guest, shifted for its images, which can put them outside the gap.", "cells": "The film is modelled by 6 periodic cells, with no surface, which were chosen from 8 for a low energy and a wide gap. First the learned potential PET-MAD-S 1.6 quenched them from the melt at a median rate of about 60 K/ps, with springs to keep hot anions from pairing. r²SCAN, in an earlier build of our DFT code, then aged each by keeping whichever of over 100 local disturbances lowered it, and r²SCAN+rVV10 relaxed it to zero stress. This record uses 2 of them.", "check_against_measurements": "We found no measured energy of solution or charge level to check these against. Ten ions' bonds in silica, two silicate glasses and As₂Se₃ were a mean of 3.7% from those in X-ray absorption, and mostly too long, which missed our mark of 3%. The measured ions have compensating charges nearby, which these lack, and six are in a glass of another composition.", "known_errors": "Cells scatter by a median 0.14 eV, and in 10 trials another seed's first search moved the stablest energy by a mean of 0.15 eV (each about 6% of a typical one), and at worst by 0.65 eV. In cells four times as large, 9 energies at charge +1 moved by a mean of 0.02 eV (about 1%), 16 at +2 by 0.10 eV (2%), and 10 at higher charges by 0.25 eV (5%), and at worst by 0.53 eV. About a tenth of charged sites have a potential that is centred away from the guest, and can be further off. VASP's r²SCAN, at the same structures, differed from 21 energies of solution by a mean of 0.04 eV (1.5%). A search twice as hard found a site over 0.1 eV lower for 16 of 81 charges, and ended that much higher for 3. Real films have rarer and deeper sites, and other defects, than a few small cells do, and their density may differ.", "film_alone": {"atoms_in_a_cell": {"O": 63, "Sr": 21, "Ti": 21}, "density_g_per_cm3": 4.22, "r²SCAN_permittivity_at_Γ_as_a_median_of_three_cells": {"static": 15.32, "optical": 3.8}, "gap_at_Γ_eV": {"r²SCAN": 3.57, "r²SCAN+rVV10": 3.56, "PBEsol": 3.17, "HSE06": 4.8, "DD-PBE0": 5.67}}, "definitions": "An energy of solution is that of moving one atom from its own crystal (antiferromagnetic bcc Cr, relaxed in each semilocal method on a dense mesh), or from the vacuum, to the lowest site found in a cell. Any electrons go to or from the middle of that method's gap. A real contact sets another Fermi level, and each eV higher adds the charge × 1 eV, so a negative energy needn't mean that the metal dissolves. A charge is the whole cell's, and needn't be the guest's oxidation state. Its images are corrected by Kumagai and Oba's scheme. Charges from 0 to +4 were tried. A learned potential relaxed over 100 starts in a cell, in its voids and its bonds, and at each charge r²SCAN relaxed the lowest few and some others. In cell 1 r²SCAN also started from low sites found there for Ru, Sb and Mo. In cell 2 r²SCAN also started from low sites found there for Ga, Re and Ge. The guest replaces no atom, so a slow reaction with the film could end lower. A charge has values only if r²SCAN leaves no loose electron, hole or spin in the film in at least half of the cells, though the film's own bonds may take up or give a pair of electrons. A level under 0 or over the gap lies in a band. Two of the film's atoms count as bonded up to 0.33 Å over their covalent radii's sum, unless both are Si, Ge, B or P and they share two or more N, O or C neighbours. A bond is listed as broken or made only if their distance also changes by over 0.5 Å, and a metal's contacts with metals, Si or Ge aren't listed.", "stablest_charge_at_mid-gap": {"r²SCAN": "+3", "r²SCAN+rVV10": "+3", "PBEsol": "+3", "HSE06": "+3", "DD-PBE0": "+3"}, "its_mean_energy_of_solution_eV": {"from_its_crystal": {"r²SCAN": -2.43, "r²SCAN+rVV10": -2.51, "PBEsol": -1.33}, "from_the_free_atom": {"r²SCAN": -5.92, "r²SCAN+rVV10": -6.25, "PBEsol": -6.07, "HSE06": -5.56, "DD-PBE0": -5.61}}, "references'_moments_μB": {"the_free_atom": 6.0, "an_atom_of_its_crystal": {"r²SCAN": 2.4, "r²SCAN+rVV10": 2.4, "PBEsol": 0.0}}, "mean_charge_levels_over_the_valence_edge_eV": {"r²SCAN": {"+4/+3": 1.15, "+3/+2": 2.59}, "r²SCAN+rVV10": {"+4/+3": 1.15, "+3/+2": 2.59}, "PBEsol": {"+4/+3": 1.23, "+3/+2": 2.37}, "HSE06": {"+4/+3": 1.52, "+3/+2": 3.02}, "DD-PBE0": {"+4/+3": 1.93, "+3/+2": 3.45}}, "methods_agree_on": {"the_stablest_charge": true, "the_sign_from_its_crystal": true, "the_sign_from_the_free_atom": true}, "by_charge": {"+2": {"mean_from_its_crystal_eV": {"r²SCAN": -1.62, "r²SCAN+rVV10": -1.7, "PBEsol": -0.54}, "mean_from_the_free_atom_eV": {"r²SCAN": -5.11, "r²SCAN+rVV10": -5.45, "PBEsol": -5.29, "HSE06": -4.94, "DD-PBE0": -5.0}, "r²SCAN_lowest_sites": {"cell 1": {"from_its_crystal_eV": -1.8, "charge_correction_in_that_eV": 0.3, "film's_bonds_changed": {"broken": {"Sr–O": 10}, "made": {"Sr–O": 8}}, "neighbours_Å": "O 2.00, O 2.00, O 2.02, O 2.04", "guest's_Bader_charge_e": 1.39, "cell's_moment_μB": 4.0, "guest's_Hirshfeld_moment_μB": 3.56, "highest_filled_level": {"over_the_film's_valence_edge_eV": 1.44, "share_on_the_guest": 0.77}, "atoms_within_3.6_Å_of_the_guest_xyz": "O 0.05 -0.90 -1.79; O 1.80 -0.77 0.40; O -1.77 0.55 -0.82; O -0.10 0.78 1.88; Ti -1.46 0.17 -2.66; Ti 1.96 -2.49 -0.28; Ti -0.77 -0.43 3.11; O 0.40 -3.23 0.25; O -1.67 -1.70 2.24; Sr -1.67 -2.70 -1.04; Ti 1.55 -0.40 -3.06"}, "cell 2": {"from_its_crystal_eV": -1.44, "charge_correction_in_that_eV": 0.39, "film's_bonds_changed": "none", "neighbours_Å": "O 1.94, O 1.96, O 2.07, O 2.08, O 2.26", "guest's_Bader_charge_e": 1.44, "cell's_moment_μB": 4.0, "guest's_Hirshfeld_moment_μB": 3.39, "highest_filled_level": {"over_the_film's_valence_edge_eV": 1.83, "share_on_the_guest": 0.71}, "atoms_within_3.6_Å_of_the_guest_xyz": "O 0.58 -1.45 -1.16; O -1.18 -1.15 1.07; O -0.48 1.23 1.59; O 0.75 1.17 -1.55; O 1.64 -0.58 1.44; Ti 0.22 -0.84 2.60; Ti 1.18 -0.41 -2.56; Ti -2.27 0.41 1.75; O -2.88 1.27 0.17; Sr -0.34 3.18 0.10"}}}, "+3": {"mean_from_its_crystal_eV": {"r²SCAN": -2.43, "r²SCAN+rVV10": -2.51, "PBEsol": -1.33}, "mean_from_the_free_atom_eV": {"r²SCAN": -5.92, "r²SCAN+rVV10": -6.25, "PBEsol": -6.07, "HSE06": -5.56, "DD-PBE0": -5.61}, "r²SCAN_lowest_sites": {"cell 1": {"from_its_crystal_eV": -3.08, "charge_correction_in_that_eV": 0.48, "film's_bonds_changed": {"broken": {"Sr–O": 44, "Ti–O": 15}, "made": {"Sr–O": 44, "Ti–O": 17}}, "neighbours_Å": "O 1.89, O 1.95, O 1.97, O 1.98, O 2.09, O 2.13", "guest's_Bader_charge_e": 1.82, "cell's_moment_μB": 3.0, "guest's_Hirshfeld_moment_μB": 2.57, "highest_filled_level": {"over_the_film's_valence_edge_eV": 1.06, "share_on_the_guest": 0.64}, "atoms_within_3.6_Å_of_the_guest_xyz": "O -0.16 1.65 0.91; O -1.43 -0.57 1.20; O 1.55 -0.50 1.11; O -1.12 0.42 -1.57; O 0.14 -2.03 -0.45; O 1.52 0.26 -1.46; Ti 1.64 -1.67 -1.34; Ti -0.96 0.80 2.65; Sr -2.33 -1.82 -1.00; Sr -0.85 3.03 -0.98; Sr -0.21 -2.46 2.25; Sr 1.95 1.75 2.25; Ti 0.85 0.63 -3.34"}, "cell 2": {"from_its_crystal_eV": -1.78, "charge_correction_in_that_eV": 0.89, "film's_bonds_changed": {"made": {"Sr–O": 1}}, "neighbours_Å": "O 1.89, O 1.91, O 1.91, O 2.02, O 2.03", "guest's_Bader_charge_e": 1.78, "cell's_moment_μB": 3.0, "guest's_Hirshfeld_moment_μB": 2.62, "highest_filled_level": {"over_the_film's_valence_edge_eV": 0.21, "share_on_the_guest": 0.64}, "lowest_empty_level": {"over_the_film's_valence_edge_eV": 2.39, "share_on_the_guest": 0.5}, "atoms_within_3.6_Å_of_the_guest_xyz": "O 1.38 -0.49 1.20; O -1.27 -1.08 0.92; O 0.37 -1.40 -1.24; O 0.58 1.17 -1.54; O -0.60 1.26 1.47; Ti -0.01 -0.80 2.58; Ti 1.02 -0.36 -2.65; Ti -2.44 0.47 1.61; O -2.98 1.30 0.03; Sr -0.50 3.24 -0.01; Sr 3.53 -0.12 -0.19"}}}, "+4": {"mean_from_its_crystal_eV": {"r²SCAN": -1.79, "r²SCAN+rVV10": -1.87, "PBEsol": -0.97}, "mean_from_the_free_atom_eV": {"r²SCAN": -5.28, "r²SCAN+rVV10": -5.62, "PBEsol": -5.71, "HSE06": -4.67, "DD-PBE0": -4.71}, "r²SCAN_lowest_sites": {"cell 1": {"from_its_crystal_eV": -2.54, "charge_correction_in_that_eV": 1.01, "film's_bonds_changed": {"broken": {"Sr–O": 43, "Ti–O": 15}, "made": {"Sr–O": 41, "Ti–O": 17}}, "neighbours_Å": "O 1.77, O 1.84, O 1.85, O 1.87, O 2.08, O 2.50", "guest's_Bader_charge_e": 2.0, "cell's_moment_μB": 2.0, "guest's_Hirshfeld_moment_μB": 1.79, "highest_filled_level": {"over_the_film's_valence_edge_eV": 0.29, "share_on_the_guest": 0.57}, "lowest_empty_level": {"over_the_film's_valence_edge_eV": 1.53, "share_on_the_guest": 0.61}, "atoms_within_3.6_Å_of_the_guest_xyz": "O -1.27 -0.60 1.07; O -0.90 0.43 -1.54; O -0.10 1.62 0.88; O 1.64 -0.38 0.82; O 0.25 -1.97 -0.61; O 1.78 0.32 -1.73; Ti 1.77 -1.57 -1.48; Ti -0.80 0.81 2.67; Sr -2.22 -1.89 -1.14; Sr -0.65 3.07 -1.08; Sr -0.23 -2.62 2.18; Sr 2.14 1.81 2.08; O 0.00 -0.55 3.53"}, "cell 2": {"from_its_crystal_eV": -1.05, "charge_correction_in_that_eV": 1.21, "film's_bonds_changed": {"broken": {"Sr–O": 18, "Ti–O": 3}, "made": {"Sr–O": 21}}, "neighbours_Å": "O 1.75, O 1.80, O 1.82, O 1.98, O 2.00", "guest's_Bader_charge_e": 2.05, "cell's_moment_μB": 2.0, "guest's_Hirshfeld_moment_μB": 1.82, "highest_filled_level": {"over_the_film's_valence_edge_eV": -0.19, "share_on_the_guest": 0.58}, "lowest_empty_level": {"over_the_film's_valence_edge_eV": 1.6, "share_on_the_guest": 0.53}, "atoms_within_3.6_Å_of_the_guest_xyz": "O 0.30 1.66 0.45; O 0.10 -1.35 1.18; O -0.29 -0.42 -1.75; O -1.96 0.02 0.25; O 1.98 -0.17 -0.15; Ti 2.16 -1.70 0.72; Ti -2.94 1.28 -0.66; Ti -0.59 0.81 -3.19; O -1.85 2.16 -1.76; O 1.63 -2.84 -0.73; Ti 0.40 -1.31 3.27; Sr -2.36 -1.96 -1.83; O 2.31 -0.90 2.60"}}}}, "charges_with_no_value": {"0": "In r²SCAN an electron lies in the film, away from the guest, in most or all of the cells.", "+1": "In r²SCAN an electron lies in the film, away from the guest, in most or all of the cells."}, "run_times": ["the guest's starting places, by geometry alone, 2 runs: 7 s each on 4 vCPUs (AMD EPYC 9755).", "relaxations with a learned potential, and not DFT, 20 runs (106 atoms): 6 to 20 s each on one shared H100.", "relaxations at each charge, in r²SCAN at the searches' cutoff, in our DFT code, 2 runs (106 atoms): 221 to 269 s each on one H100.", "relaxations at each charge, in r²SCAN at the searches' cutoff, in our DFT code, 7 runs (106 atoms): 724 to 2,003 s each on 4 vCPUs (AMD EPYC 9755).", "relaxations of the film with the guest taken out, in r²SCAN at the searches' cutoff, in our DFT code, 6 runs (105 atoms): 319 to 894 s each on 4 vCPUs (AMD EPYC 9755).", "single points in r²SCAN, with the search for lower states, in our DFT code, 5 runs (105 atoms): 102 to 383 s each on 8 vCPUs (AMD EPYC 9755).", "single points in r²SCAN, then r²SCAN+rVV10, then PBEsol, with the search for lower states, in our DFT code, 8 runs (105 to 106 atoms): 117 to 416 s each on 8 vCPUs (AMD EPYC, AMD EPYC 9755).", "single points in HSE06, then DD-PBE0, with the search for lower states, in our DFT code, 2 runs (105 atoms): 17 to 21 s each on one H200.", "single points in HSE06, then DD-PBE0, with the search for lower states, in our DFT code, 6 runs (106 atoms): 28 to 42 s each on one H100.", "the free atom in r²SCAN, in our DFT code (1 atoms): 26 s on 8 vCPUs (AMD EPYC).", "the free atom in r²SCAN+rVV10, in our DFT code (1 atoms): 35 s on 8 vCPUs (AMD EPYC).", "the free atom in PBEsol, in our DFT code (1 atoms): 19 s on 8 vCPUs (AMD EPYC).", "the free atom in HSE06, in our DFT code (1 atoms): 29 s on 8 vCPUs (AMD EPYC).", "the free atom in DD-PBE0, in our DFT code (1 atoms): 46 s on 8 vCPUs (AMD EPYC 9755).", "the guest's own crystal, relaxed in r²SCAN, in our DFT code (2 atoms): 11 s on 8 vCPUs (AMD EPYC).", "the guest's own crystal, relaxed in r²SCAN+rVV10, in our DFT code (2 atoms): 11 s on 8 vCPUs (AMD EPYC).", "the guest's own crystal, relaxed in PBEsol, in our DFT code (2 atoms): 16 s on 8 vCPUs (AMD EPYC)."]}